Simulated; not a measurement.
{"formula": "YMnAl3", "space_group": "Pnma", "property": "magnetic moments under pressure", "method": {"name": "r²SCAN, from cells of slightly less and more volume with the shape and atoms relaxed, at 0 K", "program": "dft", "known_error": "In our tests of r²SCAN on three strongly magnetic metals, the net moment's fall with pressure was within 12% of the measured one in two of them, but three times too small in YFe₂, and in 29 crystals whose d ln m/d ln V was 1 or more, another meta-GGA found no magnetic order in half, and typically differed by a factor of two in the rest."}, "notes": ["The remaining notes are on the crystal's structure and ground state.", "r²SCAN can give a metal moments that are too large, or that the real one lacks, and can choose the wrong order."], "values": {"log_moment_slope_with_log_volume": 0.98, "hydrostatic_bulk_modulus_GPa": 77.6}, "structure": {"cell": {"a": 8.41, "b": 4.108, "c": 10.843}, "sites": [["Y", "4c", 0.1898, 0.25, 0.0126], ["Mn", "4c", 0.1177, 0.25, 0.365], ["Al", "4c", 0.058, 0.25, 0.5926], ["Al", "4c", 0.353, 0.25, 0.7227], ["Al", "4c", 0.3932, 0.25, 0.2823]], "relaxed_in": "r²SCAN", "starting_structure": "a calculated one from the Alexandria database"}, "ground_state": {"method": "r²SCAN", "program": "dft", "energy_above_hull_meV_per_atom": 114, "magnetic_order": "ferromagnetic"}, "notes_on_the_results": {"notes": ["With 2% less and more volume (steps of 0.02 in ln V), and the shape and atoms relaxed, in the same magnetic order, the pressure changes by +1.62 and −1.49 GPa, which is a bulk modulus of 77.6 GPa. Each 1% of volume changes a by 0.35%, b by 0.36% and c by 0.29%.", "The integral of the spin density's size, which is 0.81 μB per atom, changes by −2.00% when squeezed and by +1.94% when stretched, so d ln m/d ln V is 0.98. The net moment changes by −0.047 and +0.044 μB per formula unit."]}, "run_times": {"this_property": ["r²SCAN relaxation in a fixed cell, 6 runs (20 atoms, 240 k-points, spin-polarised): from 35 s (2 steps) to 1.9 min (5 steps) on 16 vCPUs (Intel Xeon), summing to 8.8 min."]}}